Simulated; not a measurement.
{"formula": "MgZrO3", "space_group": "R-3", "property": "orbital make-up of the electronic states", "method": {"name": "r²SCAN, with Löwdin's projections of the states", "program": "our DFT code", "known_error": "In our tests on 61 crystals, our DFT code and VASP agreed within 0.05 eV on a centre and 1 point on a share nine times in ten, but another choice of orbitals often changes a share by 10 to 60% of itself, and typically moves a centre by 0.1 eV, or by 0.3 for an early metal's d and 0.7 for a metal's p."}, "notes": ["Our DFT code projects the states on free atoms' orbitals, made orthogonal by Löwdin's method, and our own script averages over energy, so counts and shares are approximate.", "A shell's centre is the mean energy of the middle 80% of its filled states, over all its element's atoms, and its marks are the means around their 10% and 90% points. Its count includes its share of the bonds, so a formally empty shell has one too.", "What a shell has below the lowest energy that is counted, as in the 2s bands of N, O and F, is left out, so its count can be short.", "Energies are from the valence-band top, and states are counted down to −12 eV. A shell may have gaps between its marks, so its centre is a mean and needn't be a level. Weight in a distant band can pull a mark far out, and the centre too.", "The shares of the highest filled and the lowest empty state are means over any states that are degenerate with them. Those within 0.3 eV can differ, since a flatter band nearby can outweigh that state.", "The rest of the states lies in shells that aren't named, such as most elements' outer s, or in no orbital, as between the atoms. Most metals' empty p shells aren't projected on, so their neighbours' counts and shares take in part of that weight.", "The remaining notes are on the crystal's structure and ground state.", "The gap in r²SCAN is typically 20 to 30% too narrow, by our tests."], "caution": "The crystal's structure or ground state is in some doubt; see the notes after the results.", "structure": {"cell": {"a": 5.335, "c": 14.124}, "sites": [["Mg", "6c", 0, 0, 0.1456], ["Zr", "6c", 0, 0, 0.3588], ["O", "18f", 0.0034, 0.3013, 0.251]], "relaxed_in": "r²SCAN", "starting_structure": "a calculated one from the Alexandria database"}, "values": {"filled_shells": {"Zr 4d": {"electrons_per_atom": 1.8, "centre_eV": -2.55, "lower_mark_eV": -3.7, "upper_mark_eV": -1.0}, "O 2p": {"electrons_per_atom": 5.1, "centre_eV": -1.57, "lower_mark_eV": -3.4, "upper_mark_eV": -0.2}}, "shares_within_0.3_eV_of_the_valence_band_top_percent": {"O 2p": 95, "Zr 4d": 2, "the rest": 2}, "shares_within_0.3_eV_of_the_conduction_band_bottom_percent": {"Zr 4d": 78, "O 2p": 15, "the rest": 7}, "shares_of_the_highest_filled_state_percent": {"O 2p": 96, "Zr 4d": 2, "the rest": 2}, "shares_of_the_lowest_empty_state_percent": {"Zr 4d": 79, "O 2p": 15, "the rest": 6}}, "ground_state": {"method": "r²SCAN", "program": "our DFT code", "energy_above_hull_meV_per_atom": 70, "magnetic_order": "none"}, "notes_on_the_results": {"notes": ["The remaining notes are on the crystal's structure and ground state.", "Another structure of this formula, one from Alexandria in space group R3c, lies 23 meV per atom below the crystal."]}, "run_times": {"this_property": ["Our DFT code, r²SCAN single point with density of states (10 atoms, 6×6×6 k-mesh, 13×13×13 k-mesh for the density of states): 10 s on 16 vCPUs (AMD EPYC)."]}}